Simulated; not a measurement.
{"material": "P4₂/mnm TaO₂(110) on Cmcm LaRh(010)", "family": "joints between two conductors", "design": {"substrate": "LaRh", "film": "TaO2", "fit": 1}, "method": "One abrupt interface between two stoichiometric slabs in vacuum, at 0 K, with the film strained to the substrate. Indices are on the axes of each space group's standard setting. Each crystal was relaxed beforehand in r²SCAN+rVV10 in VASP. The learned potential PET-MAD ranked its faces and endings, and with D3 chose the arrangement, and but for magnetic metals and some other magnets set the film's thinning and inner displacements and each slab's far face, which DFT holds as they are. r²SCAN+rVV10 in our DFT code (PAW, 480 eV, dipole correction) relaxed up to 6 Å on each side of the interface, and the same atoms of each slab alone, for up to three pairs of endings. The values are those of the pair with the highest work of separation less the cost of its two cuts, which is the potential's less what the bare slabs gain in DFT.", "check_against_measurements": {"summary": "The works were compared with published values for 30 pairs. The 6 pairs of solid elements, whose values rest on estimated surface energies, were 0.27 J/m² off (root mean square), but the 24 of a metal on a carbide, nitride or boride, mostly measured as liquid drops and then raised by 28% (the median by which the solid metals' calculated surface energies exceed their liquids' measured surface tensions), were 1.3 J/m² too high on average, and their differences hardly beat predicting none (1.15 against 1.26 J/m²). The work functions of 41 faces, nearly all of elements, were 0.31 eV off, and 0.11 eV too low on average. Works between other compounds, and the distance, are unchecked. About a fifth of the library was added after this comparison: most of its magnets, ordered alloys and semimetals, every crystal of over 24 atoms, and those with Pr, Nd or a noble gas.", "properties": {"work of separation": {"bar": "missed, with an error in a change of 1.18 J/m², against a bar of 0.45 and 1.44 for predicting no change", "least_change_taken_as_resolved": "1.45 J/m²"}, "contact potential": {"bar": "missed, with an error in a change of 0.41 eV, against a bar of 0.30 and 0.82 for predicting no change", "least_change_taken_as_resolved": "0.45 eV"}}}, "warnings": ["Nothing tests how far the two crystals would react in time, or whether this interface could be grown. Other faces, endings or oxygen contents can give very different values."], "caution": "Some of these results are doubtful; see the notes after them.", "substrate": {"formula": "LaRh", "space_group": "Cmcm", "lattice_lengths_A": [3.966, 11.513, 4.098], "face": "(010)", "cells_in_the_ending": 1, "outer_planes_before_relaxing": "La, Rh at 0.6 Å, Rh at 2.6 Å", "on_the_relaxed_bare_face": "each element's outermost atom lies at a depth of 0.0 Å for La and 0.6 Å for Rh", "bare_work_function_eV": 2.81}, "film": {"formula": "TaO2", "space_group": "P4_2/mnm", "lattice_lengths_A": [4.948, 4.948, 2.853], "face": "(110)", "cells_in_the_ending": 1, "outer_planes_before_relaxing": "O, Ta₂O₂ at 1.5 Å", "on_the_relaxed_bare_face": "each element's outermost atom lies at a depth of 0.0 Å for O and 1.2 Å for Ta", "note": "The lattice lengths are the unstrained crystal's, and the bare levels the strained film's.", "bare_work_function_eV": 3.68}, "fit": "4 cells of TaO₂(110) on 5 of LaRh(010), with [001] along [10-1], in 81.3 Å² and 136 atoms; the film is strained by +2.8% and −1.0% in the plane and +0.0% along its normal", "values": {"work_of_separation_J_per_m2": 1.84, "shortest_distance_across_A": 2.39, "contact_potential_eV": 0.87}, "standard_errors": {}, "definitions": {"work_of_separation_J_per_m2": "The energy to part the interface into two relaxed slabs, with the film still strained.", "shortest_distance_across_A": "The shortest distance between an atom of the substrate and one of the film.", "contact_potential_eV": "The film's work function less the substrate's, on the bare faces that join."}, "search": ["the learned potential PET-MAD, with D3's dispersion, relaxed 32 placings, and has a work of separation of 2.14 J/m² for this one", "LaRh ends, before relaxing and in one cell of its face, in La, Rh at 0.6 Å, Rh at 2.6 Å", "TaO₂ ends, before relaxing and in one cell of its face, in O, Ta₂O₂ at 1.5 Å"], "other_endings": [], "bonding": "shortest distance across 2.39 Å (O–La, the film's atom first); contacts within 1.17 times their covalent radii and 0.7 Å of both atoms' shortest: O–La 12.3 per nm² at 2.39–2.78 Å, Ta–Rh 7.4 per nm² at 2.71–3.01 Å, Ta–La 1.2 per nm² at 3.64 Å", "structure": {"cell_A": [[3.966, 4.098, 0.0], [-11.898, 8.196, 0.0], [0.0, 0.0, 38.4]], "symbols": "La Rh Rh La La Rh Rh La La Rh Rh La La Rh Rh La La Rh Rh La La Rh Rh La La Rh Rh La La Rh Rh La La Rh Rh La La Rh Rh La O Ta Ta O O O O Ta Ta O O O O Ta Ta O O O O Ta Ta O O O O Ta Ta O O O O Ta Ta O O O O Ta Ta O O O O Ta Ta O O O O Ta Ta O O O O Ta Ta O O O O Ta Ta O O O O Ta Ta O O O O Ta Ta O O O O Ta Ta O O O O Ta Ta O O O O Ta Ta O O O", "substrate_atoms": 40, "positions_from_the_learned_potential_A": [[-5.95, 9.22, 7.37], [-7.94, 7.17, 7.94], [-7.93, 9.22, 9.95], [-9.92, 7.17, 10.47], [-7.97, 9.39, 12.95], [-9.76, 8.12, 14.32], [-5.9, 9.39, 14.5], [-7.82, 7.05, 16.07], [-1.99, 5.13, 7.37], [-3.98, 3.07, 7.94], [-3.97, 5.12, 9.95], [-1.99, 7.17, 10.47], [-3.96, 5.09, 12.83], [-2.07, 7.73, 13.89], [-2.03, 5.01, 14.52], [-4.08, 3.22, 16.07], [-5.95, 5.13, 7.37], [-3.98, 7.17, 7.94], [-3.97, 9.22, 9.95], [-5.95, 7.17, 10.47], [-3.97, 9.26, 12.82], [-5.86, 6.66, 13.88], [-5.96, 5.14, 16.45], [-3.97, 7.19, 15.9], [-9.92, 9.22, 7.37], [-7.94, 11.27, 7.94], [-0.0, 1.02, 9.95], [1.98, 3.08, 10.47], [-0.01, 1.03, 13.36], [1.97, 3.1, 14.09], [1.38, 1.66, 16.62], [-7.58, 10.85, 16.38], [1.98, 5.13, 7.37], [-0.01, 3.07, 7.94], [-0.0, 5.12, 9.95], [-1.99, 3.08, 10.47], [0.05, 4.94, 12.95], [-2.15, 2.18, 14.3], [2.57, 4.51, 16.62], [-0.37, 3.51, 16.39], [-2.97, 8.21, 31.03], [-0.48, 5.64, 29.48], [-3.95, 7.17, 29.78], [-2.49, 5.64, 29.9], [-0.46, 3.59, 29.89], [-2.96, 8.2, 28.3], [-0.5, 5.66, 27.63], [-2.97, 8.21, 26.16], [-1.49, 4.63, 26.08], [-0.1, 3.15, 26.21], [-2.87, 6.1, 26.2], [-0.49, 5.65, 24.64], [-2.98, 8.21, 24.14], [-0.41, 5.73, 22.68], [-4.0, 7.14, 22.61], [-2.56, 5.69, 22.68], [-0.44, 3.58, 22.67], [-2.98, 8.22, 21.15], [-0.64, 5.6, 20.75], [-2.88, 8.32, 19.12], [-1.56, 4.76, 19.19], [-0.11, 3.2, 19.08], [-2.96, 6.2, 18.9], [-0.46, 5.63, 17.71], [1.99, 3.09, 31.03], [-7.42, 8.71, 29.48], [1.01, 2.05, 29.78], [-9.43, 8.72, 29.9], [-7.4, 6.66, 29.89], [2.0, 3.08, 28.3], [-7.44, 8.73, 27.63], [1.98, 3.09, 26.16], [-8.43, 7.7, 26.08], [-7.04, 6.23, 26.21], [-9.81, 9.18, 26.2], [-7.43, 8.72, 24.64], [1.98, 3.09, 24.14], [-7.52, 8.64, 22.68], [0.91, 2.07, 22.57], [-9.56, 8.82, 22.64], [-7.33, 6.58, 22.66], [1.98, 3.09, 21.12], [-7.3, 8.76, 20.74], [1.98, 3.09, 18.97], [-8.41, 7.81, 19.29], [-7.11, 6.29, 19.28], [-9.82, 9.18, 19.28], [-7.47, 8.74, 17.71], [-4.95, 6.16, 31.03], [-2.47, 3.59, 29.48], [-5.93, 5.12, 29.78], [-4.48, 3.59, 29.9], [1.52, 5.64, 29.89], [-4.94, 6.15, 28.3], [-2.48, 3.61, 27.63], [-4.96, 6.17, 26.16], [-3.47, 2.58, 26.08], [1.88, 5.2, 26.21], [-4.86, 4.06, 26.2], [-2.47, 3.6, 24.64], [-4.96, 6.16, 24.14], [-2.52, 3.55, 22.62], [-5.89, 5.2, 22.61], [-4.58, 3.68, 22.66], [1.63, 5.55, 22.64], [-4.94, 6.16, 21.06], [-2.47, 3.65, 20.64], [-5.07, 6.03, 19.03], [-3.5, 2.45, 19.3], [1.88, 5.18, 19.29], [-4.81, 3.96, 19.27], [-2.49, 3.55, 17.87], [0.0, 1.04, 31.03], [-9.41, 6.67, 29.48], [2.99, 4.1, 29.78], [-7.45, 10.76, 29.9], [-5.42, 8.71, 29.89], [0.01, 1.03, 28.3], [-9.42, 6.68, 27.63], [0.0, 1.04, 26.16], [-6.45, 9.75, 26.08], [-5.06, 8.28, 26.21], [-7.83, 11.23, 26.2], [-9.41, 6.67, 24.64], [-0.0, 1.04, 24.14], [-9.38, 6.72, 22.62], [3.05, 4.11, 22.57], [-7.5, 10.79, 22.67], [-5.38, 8.68, 22.68], [-0.0, 1.04, 21.04], [-9.45, 6.62, 20.64], [-0.0, 1.04, 18.92], [-6.39, 9.6, 19.19], [-4.98, 8.17, 18.89], [-7.83, 11.17, 19.08], [-9.42, 6.72, 17.86]], "relaxed_positions_A": [[-5.95, 9.22, 7.37], [-7.94, 7.17, 7.94], [-7.93, 9.22, 9.95], [-9.92, 7.17, 10.47], [-7.99, 9.36, 13.02], [-9.79, 8.22, 14.51], [-5.89, 9.41, 14.56], [-7.84, 7.06, 16.16], [-1.99, 5.13, 7.37], [-3.98, 3.07, 7.94], [-3.97, 5.12, 9.95], [-1.99, 7.17, 10.47], [-3.96, 5.13, 12.88], [-2.07, 7.77, 14.07], [-2.04, 4.96, 14.57], [-4.06, 3.22, 16.17], [-5.95, 5.13, 7.37], [-3.98, 7.17, 7.94], [-3.97, 9.22, 9.95], [-5.95, 7.17, 10.47], [-3.97, 9.25, 12.87], [-5.86, 6.6, 14.08], [-5.91, 5.19, 16.68], [-3.94, 7.21, 16.03], [-9.92, 9.22, 7.37], [-7.94, 11.27, 7.94], [-0.0, 1.02, 9.95], [1.98, 3.08, 10.47], [-0.0, 1.03, 13.35], [1.98, 3.09, 14.25], [1.38, 1.74, 16.76], [-7.52, 10.8, 16.46], [1.98, 5.13, 7.37], [-0.01, 3.07, 7.94], [-0.0, 5.12, 9.95], [-1.99, 3.08, 10.47], [0.06, 5.0, 13.03], [-2.11, 2.06, 14.51], [2.58, 4.43, 16.76], [-0.41, 3.56, 16.46], [-2.97, 8.21, 31.14], [-0.48, 5.64, 29.58], [-3.95, 7.17, 29.89], [-2.49, 5.64, 30.01], [-0.46, 3.59, 29.99], [-2.96, 8.2, 28.4], [-0.5, 5.66, 27.74], [-2.97, 8.21, 26.27], [-1.49, 4.63, 26.19], [-0.1, 3.15, 26.32], [-2.87, 6.1, 26.31], [-0.49, 5.65, 24.75], [-2.97, 8.21, 24.25], [-0.4, 5.75, 22.77], [-4.01, 7.14, 22.74], [-2.58, 5.71, 22.79], [-0.43, 3.57, 22.78], [-2.95, 8.25, 21.28], [-0.69, 5.55, 20.86], [-2.92, 8.29, 19.35], [-1.56, 4.78, 19.29], [-0.11, 3.19, 19.2], [-2.98, 6.2, 18.95], [-0.42, 5.62, 17.84], [1.99, 3.08, 31.14], [-7.42, 8.71, 29.58], [1.01, 2.05, 29.89], [-9.43, 8.71, 30.01], [-7.4, 6.66, 29.99], [2.0, 3.08, 28.4], [-7.44, 8.73, 27.74], [1.99, 3.09, 26.27], [-8.43, 7.7, 26.19], [-7.04, 6.23, 26.32], [-9.81, 9.18, 26.31], [-7.43, 8.72, 24.75], [1.98, 3.09, 24.25], [-7.54, 8.6, 22.77], [0.89, 2.09, 22.68], [-9.57, 8.82, 22.77], [-7.35, 6.52, 22.78], [1.98, 3.08, 21.25], [-7.25, 8.78, 20.86], [1.98, 3.08, 19.11], [-8.43, 7.82, 19.44], [-7.14, 6.28, 19.45], [-9.84, 9.19, 19.49], [-7.53, 8.73, 17.84], [-4.95, 6.16, 31.14], [-2.46, 3.59, 29.58], [-5.93, 5.12, 29.89], [-4.47, 3.59, 30.01], [1.53, 5.64, 29.99], [-4.94, 6.15, 28.4], [-2.48, 3.61, 27.74], [-4.95, 6.17, 26.27], [-3.47, 2.58, 26.19], [1.88, 5.2, 26.32], [-4.85, 4.06, 26.31], [-2.47, 3.6, 24.75], [-4.96, 6.16, 24.25], [-2.54, 3.53, 22.72], [-5.87, 5.21, 22.74], [-4.62, 3.67, 22.78], [1.65, 5.54, 22.76], [-4.97, 6.11, 21.16], [-2.43, 3.67, 20.75], [-5.1, 6.01, 19.14], [-3.48, 2.43, 19.44], [1.9, 5.16, 19.49], [-4.82, 3.93, 19.42], [-2.48, 3.53, 18.0], [0.01, 1.04, 31.14], [-9.41, 6.66, 29.58], [2.99, 4.1, 29.89], [-7.45, 10.76, 30.01], [-5.41, 8.71, 29.99], [0.01, 1.03, 28.4], [-9.42, 6.68, 27.74], [0.0, 1.04, 26.27], [-6.44, 9.75, 26.19], [-5.06, 8.28, 26.32], [-7.83, 11.23, 26.31], [-9.41, 6.67, 24.75], [0.0, 1.04, 24.25], [-9.38, 6.73, 22.72], [3.08, 4.08, 22.69], [-7.53, 10.77, 22.79], [-5.35, 8.66, 22.78], [0.0, 1.03, 21.18], [-9.51, 6.6, 20.75], [-0.01, 1.03, 19.04], [-6.39, 9.58, 19.29], [-4.98, 8.15, 18.94], [-7.83, 11.16, 19.19], [-9.43, 6.73, 17.99]], "largest_force_eV_per_A": 0.048}, "notes_on_the_results": {"warnings": ["The joined cell has rearranged, moving an atom of Rh in LaRh by 1.5 Å, and another search could end elsewhere.", "In the joined cell, through much of the slab of LaRh, some distances between neighbours have changed by about 1.0 Å beyond any strain, so it may no longer have the structure that is named."]}, "run_times": ["structure search with the learned potential PET-MAD and D3 (136 atoms): 213 s on 16 vCPUs (AMD EPYC).", "r²SCAN+rVV10 relaxation of a slab in our DFT code, 3 runs (40 to 136 atoms): 58 to 479 s each on 16 vCPUs (Intel Xeon).", "r²SCAN+rVV10 single point of a slab in our DFT code, 3 runs (40 to 136 atoms): 22 to 344 s each on 16 vCPUs (AMD EPYC, Intel Xeon)."]}